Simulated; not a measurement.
{"formula": "YTi2Ge2", "space_group": "I4/mmm", "property": "magnetic ordering temperature, exchange couplings and magnons", "method": {"name": "r²SCAN linear response, with a classical Monte Carlo", "program": "The DFT code and UppASD 6.0.2"}, "notes": ["The spins are turned slightly, with all the electrons free to relax, and the energy is mapped on E = −Σ J e·e over pairs of unit vectors, so a positive J favours parallel spins.", "The model leaves out anisotropy, which can hold a collinear order against a small gain.", "The Curie–Weiss temperature is much rougher than an ordering temperature, and can have the wrong sign where couplings compete.", "A coupling's neighbours are the number of such pairs that an atom of its first site has, on average.", "The remaining notes are on the crystal's structure and ground state.", "r²SCAN can give a metal moments that are too large, or that the real one lacks, and can choose the wrong order."], "caution": "Some of these results are doubtful; see the notes after them.", "structure": {"cell": {"a": 4.058, "c": 11.721}, "sites": [["Y", "2a", 0, 0, 0], ["Ti", "4d", 0, 0.5, 0.25], ["Ge", "4e", 0, 0, 0.3932]], "relaxed_in": "r²SCAN", "starting_structure": "a calculated one from the Open Quantum Materials Database"}, "values": {"neel_temperature_K": null, "mean_field_temperature_K": null, "curie_weiss_temperature_K": 241, "model_keeps_the_order": false, "magnon_bandwidth_meV": null, "mean_spins_with_what_they_induce_μB": {"Ti": 0.91}, "chief_couplings": [{"pair": "Ti–Ti", "distance_Å": 2.87, "neighbours": 4, "spins": "parallel", "J_meV": 30.3}, {"pair": "Ti–Ti", "distance_Å": 4.06, "neighbours": 4, "spins": "parallel", "J_meV": -11.6}, {"pair": "Ti–Ti", "distance_Å": 5.74, "neighbours": 4, "spins": "parallel", "J_meV": 0.7}, {"pair": "Ti–Ti", "distance_Å": 5.86, "neighbours": 2, "spins": "opposed", "J_meV": -2.8}, {"pair": "Ti–Ti", "distance_Å": 6.42, "neighbours": 8, "spins": "parallel", "J_meV": -0.6}, {"pair": "Ti–Ti", "distance_Å": 7.13, "neighbours": 4, "spins": "opposed", "J_meV": 1.1}, {"pair": "Ti–Ti", "distance_Å": 7.13, "neighbours": 4, "spins": "opposed", "J_meV": -0.2}]}, "ground_state": {"method": "r²SCAN", "program": "dft", "energy_above_hull_meV_per_atom": 70, "magnetic_order": "antiferromagnetic"}, "notes_on_the_results": {"notes": ["In this calculation it is a metal.", "All of one atom's couplings add up to: Ti +78.5 meV. In such a sum each counts as positive where it favours this order. The model fades them out between 12 and 24 Å, and each sum is of the faded ones, though the chief couplings are given whole. In the model, parallel spins lie 8.2 meV per spin above this order, with the structure held.", "Cooled in UppASD, the model ends in a spiral or canted state, 1.0 meV per spin below this order. That gain is 2.5% of the cooled state's energy. In that state the Ti–Ti pairs at 2.87 Å that are parallel in this order have a mean cosine of +0.81, and the Ti–Ti pairs at 4.06 Å that are parallel in this order have a mean cosine of +0.62.", "In a classical Monte Carlo (UppASD) the cooled state orders at 119 K, against 311 K in mean field. Since that state isn't the collinear order that was calculated, neither of its temperatures is given as a value. Couplings from small turns may not hold so far from the calculated order, so they suggest only that turning some spins would lower it. Moments this small change their size as they turn, which the model leaves out, so the temperatures may be wrong by a factor of two or more.", "The response is on a k-mesh of 432 points, with a smearing of 0.1 eV.", "A metal's distant couplings converge slowly. In our test on 142 metals of up to 16 atoms, by the force theorem, a k-mesh 1.5 times as fine, with the couplings faded out by 36 Å, changed the mean-field temperature by a median 1%. It changed those stiffnesses and magnon speeds that we would give as values by a median 3%, and one in ten by over 14%, and it reversed the order's stability against small turns in 9 of the metals."]}, "run_times": {"this_property": ["r²SCAN single point (10 atoms, 100 k-points, spin-polarised, light settings): 7 s on 4 vCPUs (AMD EPYC).", "r²SCAN single point with exchange couplings (10 atoms, 432 k-points, spin-polarised): 16 min on 8 vCPUs (Intel Xeon).", "UppASD, classical Heisenberg Monte Carlo temperature scan with the model's ground state (4 spins and 2,440 couplings per cell, supercells of some thousands of spins): 8.9 min on 4 vCPUs (AMD EPYC).", "Together these used 2.7 vCPU-hours."]}}